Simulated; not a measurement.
{"formula": "Cu6MgOF11", "space_group": "P1", "property": "band gap", "method": {"name": "HSE06, without phonons or spin–orbit coupling", "program": "dft", "known_error": "In our tests HSE06 and r²SCAN disagreed on which magnets are half-metals, as on Co₂MnSi and Co₂FeSi, and we have no test of one spin's gap against measurement."}, "notes": ["HSE06 exaggerates a metal's splitting of the spins, and can make a half-metal of one that really has no such gap, or no moments.", "The calculation keeps the crystal's symmetry, so it could miss a gap that needs orbitals or charges to order, or atoms to pair.", "The remaining notes are on the crystal's structure and ground state.", "r²SCAN binds monovalent Cu in oxides too weakly against divalent Cu and the metal, by about 0.1 eV for each Cu atom in our test against measurement. So it makes Cu₂O unstable against CuO and Cu, though the real one is stable.", "Without a U, r²SCAN can turn an insulating oxide or halide with moments into a metal.", "r²SCAN can give a metal moments that are too large, or that the real one lacks, and can choose the wrong order."], "caution": "The crystal's structure or ground state is in some doubt; see the notes after the results.", "values": {"band_gap_eV": 0.0, "gap_of_one_spin_eV": 5.08, "sizes_of_the_largest_moments_within_atomic_spheres_μB": {"Cu": 0.8, "O": 0.25}}, "structure": {"cell": {"a": 5.077, "b": 5.553, "c": 8.047, "alpha": 89.03, "beta": 85.71, "gamma": 81.24}, "sites": [["Cu", "1a", 0, 0, 0], ["Cu", "1a", 0.0449, 0.3153, 0.674], ["Cu", "1a", 0.0053, 0.5932, 0.1999], ["Cu", "1a", 0.3443, 0.0074, 0.2619], ["Cu", "1a", 0.5091, 0.5341, -0.0012], ["Cu", "1a", 0.5629, 0.8585, 0.6767], ["Mg", "1a", 0.5553, 0.4393, 0.4897], ["O", "1a", 0.2589, 0.7779, 0.1077], ["F", "1a", 0.2235, 0.0257, 0.7821], ["F", "1a", 0.2786, 0.2744, 0.4183], ["F", "1a", 0.2574, 0.3041, 0.0977], ["F", "1a", 0.3403, 0.4794, 0.7147], ["F", "1a", 0.4, 0.7927, 0.4646], ["F", "1a", 0.7164, 0.7718, 0.8891], ["F", "1a", 0.7719, 0.1512, 0.586], ["F", "1a", 0.7271, 0.4225, 0.2654], ["F", "1a", 0.7747, 0.9137, 0.2086], ["F", "1a", 0.7758, 0.2767, 0.9177], ["F", "1a", 0.8454, 0.6013, 0.575]], "relaxed_in": "r²SCAN", "starting_structure": "a calculated one from the Materials Project"}, "ground_state": {"method": "r²SCAN", "program": "dft", "energy_above_hull_meV_per_atom": 72, "band_gap_eV": 0.0, "magnetic_order": "ferromagnetic", "kind_of_order_is_decided_in_this_method": false}, "notes_on_the_results": {"notes": ["It is a half-metal in HSE06: the majority spin has a gap of 5.08 eV, with the Fermi level about 3.2 eV above the gap's lower edge.", "In r²SCAN it is a half-metal too.", "The remaining notes are on the crystal's structure and ground state.", "The crystal's relaxation moved far from the starting structure.", "Learned potentials relaxed some other structures of this formula and put them higher, and DFT didn't calculate them, so one may still be lower.", "The magnetic order is undecided, since the lowest states are too close to rank with confidence.", "The ground state's Fermi level lies about 0.2 eV above a gap of about 0.7 eV, with 1 electron between them for every 19 atoms."]}, "run_times": {"this_property": ["HSE06 single point with band energies, 2 runs (19 atoms, 80 k-points, bands at 8 k-points, spin-polarised): 3.1 to 3.6 min each on 16 vCPUs (AMD EPYC).", "PBEsol+U single point, 2 runs (19 atoms, 12 k-points, spin-polarised): 12 s each on 4 vCPUs (AMD EPYC).", "PBEsol+U search for the lowest filling of the orbitals (19 atoms, 12 k-points, spin-polarised, light settings): 40 s on 4 vCPUs (AMD EPYC).", "Together these used 1.9 vCPU-hours."]}}